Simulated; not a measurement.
{"formula": "Fe5Si2B", "space_group": "I4/mcm", "property": "vacancy", "of": {"defect": "Fe vacancy", "site": ["Fe", "4b", 0, 0.5, 0.25], "charge": 0}, "method": {"name": "r²SCAN supercell, relaxed in a fixed cell", "program": "dft", "known_error": "In 25 pure metals the vacancy's energy was 0.3 eV from the measured one on average and up to 1.1 eV off; no alloy or metallic compound was checked, and of magnetic compounds only two oxides, whose O vacancies were 0.3 and 0.9 eV too high."}, "notes": ["It is in an antiferromagnetic supercell of 96 atoms that repeats every 9.0 Å.", "In the compound the chemical potential of Fe is at most its element's, and wherever it is lower, the vacancy costs less by as much.", "An element's sites are numbered in the order in which the structure lists them.", "The remaining notes are on the crystal's structure and ground state.", "r²SCAN puts the magnetic metals Cr, Fe and Co too low in energy beside many of their compounds, so one that has been made can seem unstable, most of all where that element is among its competing phases.", "r²SCAN can give a metal moments that are too large, or that the real one lacks, and can choose the wrong order."], "values": {"formation_energy_with_its_atom_put_in_its_element_eV": 0.52, "the_same_with_no_atom_moved_eV": 1.4, "element_as": "ferromagnetic bcc Fe (space group Im-3m)", "change_of_net_moment_muB": 2.9}, "structure": {"cell": {"a": 8.72, "c": 4.414}, "sites": [["Fe", "4b", 0, 0.5, 0.25], ["Fe", "16k", 0.0692, 0.2092, 0], ["Si", "8h", 0.1692, 0.6692, 0], ["B", "4a", 0, 0, 0.25]], "relaxed_in": "r²SCAN", "starting_structure": "a calculated one from the Materials Project"}, "ground_state": {"method": "r²SCAN", "program": "dft", "energy_above_hull_meV_per_atom": 45, "magnetic_order": "antiferromagnetic"}, "notes_on_the_results": {"notes": ["Of the sites that DFT relaxed, the cheapest is Fe1.", "Relaxing moves the nearest atoms: 2 Fe by 0.24 Å inwards on average; 4 Si by 0.16 Å inwards on average. The distances that shorten by 0.4 Å or more, to under 3.6 Å, are 2 Fe–Si from 3.92 to 3.48 Å.", "The vacancy is set against the supercell relaxed without it, which lies 0.08 eV under the undistorted crystal. A learned potential (PET-OMat) gave DFT its first guess, and found no other low minimum by pushing the atoms around this vacancy. Further sites were relaxed only with that potential, which puts Fe2 and another Fe2 higher, though it can misrank them."]}, "run_times": {"this_property": ["The learned potential PET-OMat, relaxations of a supercell with a vacancy (95 atoms, 3 defect positions): 81 s on 16 vCPUs (AMD EPYC).", "r²SCAN relaxation in a fixed cell, 2 runs (16 k-points, spin-polarised): 3.0 min (96 atoms, 5 steps) and 5.4 min (95 atoms, 10 steps) on 16 vCPUs (AMD EPYC).", "r²SCAN single point, 3 runs (spin-polarised): from 13 s (32 atoms, 48 k-points) to 97 s (95 atoms, 16 k-points) on 16 vCPUs (AMD EPYC), summing to 2.7 min.", "r²SCAN single point, 2 runs (150 k-points, spin-polarised): 5.0 min (96 atoms) and 5.3 min (95 atoms) on 32 vCPUs (AMD EPYC).", "Together these used 8.8 vCPU-hours.", "Its runs, timed or not, include those on the perfect crystal, but not any shared ones behind its element's energy."]}}